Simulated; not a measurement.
{"formula": "Li2EuSiSe4", "space_group": "I-42m", "property": "electric field gradients and quadrupole couplings", "method": {"name": "r²SCAN", "program": "dft", "known_error": "In our tests on 74 crystals, none a known magnet or with a U, 83 quadrupole couplings lay typically 10% from the measured ones, but small ones can be far off, and in four salts with nearly degenerate d orbitals Fe's Mössbauer splittings were mostly 1.6 to 3 times too large."}, "notes": ["The gradients are for atoms at rest. Vzz is the tensor's principal value of largest size. A coupling is the size of eQVzz/h, for the isotope's tabulated quadrupole moment Q (Stone, IAEA, INDC(NDS)-0833, 2021).", "Spin–orbit coupling is left out, which can move the gradients at and beside Eu. In our tests it moved some heavy elements' by next to nothing, and Bi's in Bi₂Se₃ by over half.", "We haven't compared a gradient at Eu with measurement, so the known error doesn't cover it.", "The gradients are those of the magnetic state, whose order, uneven filling of the orbitals or slight distortion can give a site a gradient or an asymmetry that the structure's symmetry forbids. Where it makes a site's atoms differ, the largest is given. An NQR line leaves out the hyperfine field of that order, which would split it.", "The remaining notes are on the crystal's structure and ground state.", "r²SCAN can make the volume of a compound of divalent Eu 5% too small.", "r²SCAN puts europium's filled 4f states too high, so the real gap may be much wider than r²SCAN's.", "r²SCAN can choose the wrong magnetic order, or give one to a crystal that really has none."], "structure": {"cell": {"a": 6.841, "c": 7.947}, "sites": [["Li", "4d", 0, 0.5, 0.25], ["Eu", "2a", 0, 0, 0], ["Si", "2b", 0, 0, 0.5], ["Se", "8i", 0.1938, 0.1938, 0.3376]], "relaxed_in": "r²SCAN", "starting_structure": "a calculated one, made by putting other elements into a structure from the Materials Project or the Crystallography Open Database and relaxing it with the learned potential PET-OMat"}, "values": {"sites": {"Li": {"Vzz_1e21_V_per_m2": 0.171, "asymmetry": 0.0, "Vzz_axis": "along c", "isotope": "7Li", "quadrupole_coupling_size_MHz": 0.165, "highest_NQR_line_MHz": 0.083}, "Eu": {"Vzz_1e21_V_per_m2": -2.89, "asymmetry": 0.0, "isotope": "151Eu", "quadrupole_coupling_size_MHz": 63.2, "highest_NQR_line_MHz": 19.0}, "Si": {"Vzz_1e21_V_per_m2": 0.36, "asymmetry": 0.0}, "Se": {"Vzz_1e21_V_per_m2": 26.0, "asymmetry": 0.2}}}, "ground_state": {"method": "r²SCAN", "program": "dft", "energy_above_hull_meV_per_atom": 4, "magnetic_order": "antiferromagnetic"}, "run_times": {"this_property": ["r²SCAN single point with electric field gradients (16 atoms, 96 k-points, spin-polarised): 66 s on 4 vCPUs (Intel Xeon)."]}}